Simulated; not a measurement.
{"formula": "Sr2AsN2", "space_group": "C2/m", "property": "Bader charges", "method": {"name": "r²SCAN, with Bader's analysis of the density", "program": "our DFT code", "known_error": "In our tests on over 100 crystals, our DFT code's and VASP's mean charges of an element differed by 0.01 e in the median, and by about 0.3 e at most, in perchlorates, where our DFT code's match a calculation with all the electrons."}, "notes": ["A Bader charge is not an oxidation state: in a salt it's usually smaller, and in an alloy it also counts how the atoms share the space.", "Our own script averages the atoms' charges, and gives any maximum of the density on a bond between two like atoms of a non-metal or metalloid to those atoms.", "The remaining notes are on the crystal's structure and ground state.", "r²SCAN can choose the wrong magnetic order, or give one to a crystal that really has none."], "caution": "The crystal's structure or ground state is in some doubt; see the notes after the results.", "values": {"mean_charges_e": {"Sr": 1.46, "As": -1.9, "N": -0.52}, "mean_basin_volumes_Å3": {"Sr": 19.8, "As": 44.0, "N": 16.2}}, "structure": {"cell": {"a": 8.096, "b": 4.513, "c": 6.971, "beta": 114.45}, "sites": [["Sr", "4i", 0.2434, 0, 0.7512], ["As", "2a", 0, 0, 0], ["N", "4i", 0.4361, 0, 0.5208]], "relaxed_in": "r²SCAN", "starting_structure": "a calculated one from the Alexandria database"}, "ground_state": {"method": "r²SCAN", "program": "our DFT code", "energy_above_hull_meV_per_atom": 84, "magnetic_order": "antiferromagnetic"}, "notes_on_the_results": {"notes": ["The remaining notes are on the crystal's structure and ground state.", "In r²SCAN, a gap as narrow as this crystal's is often half the real one, or less."]}, "run_times": {"this_property": ["Our DFT code, r²SCAN single point with Bader charges (10 atoms, 392 k-points, spin-polarised): 24 s on 16 vCPUs (AMD EPYC)."]}}